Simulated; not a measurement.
{"material": "amorphous SiO₂/largely crystalline HfO₂ with an oxide layer of 75% Sc and 25% Gd", "family": "dipole layers between amorphous silica and largely crystalline hafnia", "design": {"dopant": "Sc", "codopant": "Gd", "share": 25}, "added_cations_1e14_per_cm2": {"Gd": 1.81, "Sc": 5.44}, "method": "Learned potentials made this structure. NEP89 quenched the two films, and PET-MAD relaxed them, and then, with every mass set to 25 u, melted the middle of the stack at 5000 K, held it at 3200 K for 4.5 ps, cooled it to 1400 K in 9 ps and then to 100 K, and relaxed it. r²SCAN in VASP at 420 eV (PAW, Γ point, dipole correction) then relaxed it for up to 12 steps, towards 0.12 eV/Å. Atoms tagged 0 stayed where the potentials put them, and those tagged 2 moved as one body. A threshold shift is the vacuum step of a blank, which is the same stack with a layer of HfO₂, less this stack's. The learned potential is poor for open 4f shells, so it melted Y in place of Gd, and only the DFT relaxation tells the two apart. There Gd is trivalent, with its 4f electrons held in the core, so their levels are left out of the gap. Our DFT code has no PAW file of Eu, Gd or Yb with 4f in the core, so VASP calculated these cells. The undoped ones are our DFT code's.", "check_against_measurements": "This method missed its check: for six elements, differences between mean shifts were 0.32 V off, where 0.25 was allowed and predicting no change gives 0.44. That supports a large change's direction, and not its size. The other quantities are unchecked. Measured with Gd alone, in other stacks: about −0.35 V from a cap of unknown dose, though +0.11 V without the gate's silicon overlayer (Caraveo-Frescas et al., Applied Physics Letters, 2012). Measured with Sc alone, in other stacks: −0.05 V for a whole film of its oxide, with fixed charge taken out (Adachi et al., ECS Transactions 11(4), 157, 2007).", "limits": "There is no silicon channel, gate metal or fixed charge, and the layer was put at the interface by hand. The potentials have no explicit long-range electrostatics. PET-MAD's energies favour large dipoles more than r²SCAN's do, so it probably exaggerates differences between layers. The slab's free faces can set its gap. The melt's height is fixed by an assumed volume for each oxide, which the added thickness mostly repeats.", "note": "This is one small glass. Its step scatters from glass to glass by 0.6 to 1.2 V, depending on the layer, so only the mean of many is a prediction. A state's shares are of its weight inside VASP's PAW spheres, and another division would give other shares.", "zero_of_the_shifts": "The blank only adds HfO₂ to HfO₂, which should shift nothing, yet its vacuum step lies 0.26 ± 0.05 V from that of the stack with no layer, for an unknown cause. So the zero of these shifts is unsure by about that much, and those from the blank were mostly more negative than the measured ones.", "threshold_shift_of_all_cells_V": {"mean": -0.302, "standard_error": 0.073, "cells": 128, "mean_from_the_stack_with_no_layer": -0.037}, "r2SCAN": {"vacuum_step_hafnia_less_silica_eV": -0.152, "slab_gap_eV": 2.989, "highest_filled_state_shares": {"Si": 0.0, "O": 0.95, "Hf": 0.05, "Sc": 0.0, "Gd": 0.0}, "lowest_empty_state_shares": {"Si": 0.01, "O": 0.05, "Hf": 0.0, "Sc": 0.94, "Gd": 0.0}, "threshold_shift_V": -1.374, "largest_force_left_eV_per_angstrom": 0.109, "dopants": {"Gd": {"effective_coordination_number": 5.23, "oxygen_bond_angstrom": 2.259, "share_of_its_oxygens_on_Si": 0.45, "share_of_its_oxygens_on_Hf": 0.64}, "Sc": {"effective_coordination_number": 5.13, "oxygen_bond_angstrom": 2.112, "share_of_its_oxygens_on_Si": 0.58, "share_of_its_oxygens_on_Hf": 0.64}}, "Si_O_Si_bridges": 38, "oxygens_on_one_Si": 20, "O_O_bonds": 0}, "structure_from_the_learned_potentials": {"cell_angstrom": [10.5, 10.5, 29.0], "elements": "Si Si O O Si O Si O Si Si O O O O O O Si O O Si O O Si O O O O O Si O O O O Si O O Si Si O O Si O Si Si O O Si Si O O O O O O Si O O O O O O O Si O O Si O Si Si O O Si O O O Hf Hf O Hf Hf O Hf Hf O O O O O O Hf O O O O O O O O O Hf Hf O O O Hf Hf O O O Hf O O O O Hf O Hf O O Hf Hf O Hf Hf Hf Hf O O O O O Hf O Hf O O O O O Hf O O O Hf O Sc O Gd Sc Sc O O O O O O O Sc Sc Gd O O Sc O", "tags": "10101111000111100010000110110000000110011110001110101001110001100001000111221222111212212211122122212112111212222121112212112121112222112121112211111111111111111111", "positions_angstrom": [[9.479, 5.034, 13.574], [3.743, 7.962, 6.364], [2.86, 2.037, 13.275], [6.683, 7.696, 8.259], [3.682, 1.247, 14.426], [1.662, 7.801, 9.959], [2.506, 8.368, 11.246], [2.726, 5.57, 9.44], [7.82, 4.75, 7.417], [2.595, 2.684, 7.694], [5.491, 1.182, 6.53], [7.016, 1.558, 15.941], [3.096, 5.535, 14.174], [6.843, 2.735, 11.475], [1.366, 9.135, 12.151], [7.615, 5.301, 8.936], [2.109, 6.927, 8.674], [10.08, 1.79, 8.53], [6.762, 6.872, 10.608], [6.416, 6.373, 9.144], [4.412, 10.348, 8.492], [3.906, 3.559, 8.013], [4.159, 0.345, 6.956], [6.419, 9.611, 10.148], [3.072, 7.225, 12.216], [9.396, 4.462, 7.254], [1.535, 3.626, 15.117], [3.768, 9.235, 10.76], [6.806, 7.455, 6.647], [1.114, 6.364, 7.542], [6.284, 1.548, 9.027], [2.072, 2.208, 9.13], [2.573, 7.153, 5.512], [4.028, 4.717, 9.134], [5.128, 5.672, 8.481], [0.478, 2.732, 11.132], [0.155, 10.17, 11.791], [6.64, 1.864, 7.462], [7.368, 5.939, 6.392], [8.571, 5.468, 12.3], [6.42, 0.223, 15.169], [4.746, 1.104, 10.861], [8.522, 9.138, 13.51], [9.496, 8.738, 6.719], [3.752, 9.564, 6.064], [1.523, 3.654, 7.02], [5.702, 2.316, 10.39], [0.624, 1.84, 9.812], [4.946, 3.85, 10.276], [0.493, 5.216, 5.324], [5.322, 0.934, 14.152], [6.892, 3.44, 7.184], [0.64, 7.482, 18.148], [9.544, 8.254, 8.28], [1.056, 6.641, 5.95], [7.493, 7.953, 13.424], [9.153, 9.407, 11.904], [0.435, 0.266, 10.335], [3.296, 7.754, 7.928], [2.926, 1.389, 6.803], [8.011, 1.134, 7.064], [0.166, 0.695, 13.045], [1.628, 5.176, 14.753], [10.473, 7.84, 5.767], [5.292, 7.533, 6.032], [9.605, 1.288, 7.036], [10.063, 10.273, 6.654], [4.888, 10.174, 10.04], [0.107, 3.94, 6.316], [7.954, 8.522, 6.177], [10.096, 2.412, 5.928], [4.035, 6.512, 13.292], [5.665, 4.184, 17.904], [8.434, 9.134, 19.74], [1.74, 4.027, 21.859], [8.459, 0.526, 23.241], [1.088, 10.144, 14.75], [4.458, 7.531, 21.665], [3.212, 0.528, 23.25], [5.873, 2.277, 22.14], [6.399, 6.186, 16.174], [1.462, 9.549, 18.146], [9.541, 0.425, 19.589], [9.71, 4.03, 21.654], [10.482, 2.253, 19.982], [9.709, 0.528, 21.658], [4.508, 2.281, 23.617], [5.55, 9.325, 20.041], [4.458, 0.531, 21.662], [0.626, 5.778, 22.14], [0.482, 5.708, 19.952], [1.185, 6.07, 16.02], [7.836, 1.137, 18.865], [9.707, 7.529, 21.655], [1.739, 7.53, 21.86], [3.438, 6.991, 17.574], [9.757, 2.28, 23.615], [7.317, 9.279, 23.664], [7.316, 5.774, 23.669], [7.075, 5.736, 18.197], [5.873, 9.278, 22.142], [8.609, 7.292, 17.574], [5.344, 2.387, 19.869], [2.066, 2.278, 23.676], [9.598, 7.511, 19.507], [6.544, 2.312, 17.934], [8.918, 5.939, 14.834], [2.067, 9.278, 23.675], [0.484, 9.312, 20.032], [3.211, 7.528, 23.252], [6.988, 0.528, 21.849], [4.458, 4.035, 21.665], [1.738, 0.528, 21.862], [3.127, 9.128, 19.287], [0.626, 2.277, 22.144], [3.008, 3.911, 18.093], [6.845, 6.251, 14.286], [3.133, 5.856, 19.826], [9.758, 9.274, 23.615], [8.462, 7.524, 23.241], [9.737, 4.068, 19.411], [7.315, 2.275, 23.664], [1.99, 2.484, 16.919], [4.328, 7.545, 19.522], [0.625, 9.277, 22.143], [1.822, 5.714, 18.238], [6.989, 4.028, 21.85], [9.783, 8.881, 14.505], [8.11, 3.811, 18.193], [10.197, 10.399, 17.837], [6.985, 7.526, 21.857], [3.211, 4.028, 23.251], [9.757, 5.775, 23.612], [8.461, 4.025, 23.24], [5.738, 5.76, 19.942], [6.128, 9.399, 16.008], [4.508, 5.778, 23.626], [5.383, 0.637, 17.965], [2.065, 5.778, 23.671], [4.414, 4.212, 19.51], [5.89, 7.578, 18.183], [8.457, 5.831, 19.693], [4.51, 9.28, 23.621], [5.871, 5.775, 22.148], [1.276, 8.856, 16.215], [8.001, 8.542, 9.872], [4.869, 7.392, 14.372], [6.909, 9.534, 18.282], [0.976, 2.658, 13.139], [4.184, 0.416, 19.505], [9.468, 3.384, 13.716], [3.042, 10.243, 14.505], [0.535, 4.077, 17.88], [7.683, 10.492, 14.024], [0.601, 5.327, 13.45], [2.379, 0.935, 18.265], [6.796, 4.295, 13.779], [6.792, 4.849, 11.686], [4.898, 7.596, 16.37], [7.552, 2.375, 13.683], [3.617, 2.013, 15.857], [5.301, 5.818, 12.571], [10.148, 7.424, 16.207], [0.853, 1.237, 15.74]]}, "structure_after_r2SCAN": {"cell_angstrom": [10.5, 10.5, 29.0], "elements": "Si Si O O Si O Si O Si Si O O O O O O Si O O Si O O Si O O O O O Si O O O O Si O O Si Si O O Si O Si Si O O Si Si O O O O O O Si O O O O O O O Si O O Si O Si Si O O Si O O O Hf Hf O Hf Hf O Hf Hf O O O O O O Hf O O O O O O O O O Hf Hf O O O Hf Hf O O O Hf O O O O Hf O Hf O O Hf Hf O Hf Hf Hf Hf O O O O O Hf O Hf O O O O O Hf O O O Hf O Sc O Gd Sc Sc O O O O O O O Sc Sc Gd O O Sc O", "tags": "10101111000111100010000110110000000110011110001110101001110001100001000111221222111212212211122122212112111212222121112212112121112222112121112211111111111111111111", "positions_angstrom": [[9.481, 5.106, 13.374], [3.743, 7.962, 6.364], [2.756, 1.83, 13.062], [6.683, 7.696, 8.259], [3.59, 1.108, 14.244], [1.605, 7.832, 9.908], [2.449, 8.379, 11.195], [2.73, 5.579, 9.442], [7.82, 4.75, 7.417], [2.595, 2.684, 7.694], [5.491, 1.182, 6.53], [6.926, 1.464, 15.697], [3.074, 5.664, 14.145], [6.883, 2.684, 11.408], [1.296, 9.131, 12.124], [7.615, 5.301, 8.936], [2.109, 6.927, 8.674], [10.08, 1.79, 8.53], [6.717, 6.859, 10.609], [6.416, 6.373, 9.144], [4.412, 10.348, 8.492], [3.906, 3.559, 8.013], [4.159, 0.345, 6.956], [6.379, 9.592, 10.161], [3.01, 7.165, 12.06], [9.396, 4.462, 7.254], [1.553, 3.665, 14.873], [3.702, 9.263, 10.745], [6.806, 7.455, 6.647], [1.114, 6.364, 7.542], [6.284, 1.548, 9.027], [2.072, 2.208, 9.13], [2.573, 7.153, 5.512], [4.028, 4.717, 9.134], [5.128, 5.672, 8.481], [0.401, 2.686, 11.114], [0.074, 10.126, 11.632], [6.64, 1.864, 7.462], [7.368, 5.939, 6.392], [8.638, 5.435, 12.036], [6.318, 0.139, 14.897], [4.715, 1.106, 10.844], [8.422, 9.079, 13.267], [9.496, 8.738, 6.719], [3.752, 9.564, 6.064], [1.523, 3.654, 7.02], [5.69, 2.296, 10.379], [0.627, 1.828, 9.799], [4.949, 3.828, 10.255], [0.493, 5.216, 5.324], [5.201, 0.83, 13.924], [6.892, 3.44, 7.184], [0.417, 7.448, 17.89], [9.544, 8.254, 8.28], [1.056, 6.641, 5.95], [7.43, 7.876, 13.125], [9.096, 9.319, 11.664], [0.497, 0.218, 10.222], [3.296, 7.754, 7.928], [2.926, 1.389, 6.803], [8.011, 1.134, 7.064], [-0.077, 0.63, 12.877], [1.575, 5.232, 14.569], [10.473, 7.84, 5.767], [5.292, 7.533, 6.032], [9.605, 1.288, 7.036], [10.063, 10.273, 6.654], [4.859, 10.168, 10.048], [0.107, 3.94, 6.316], [7.954, 8.522, 6.177], [10.096, 2.412, 5.928], [4.01, 6.504, 13.127], [5.428, 4.117, 17.622], [8.256, 9.11, 19.462], [1.471, 3.975, 21.533], [8.19, 0.474, 22.915], [1.004, 10.041, 14.469], [4.189, 7.48, 21.339], [2.944, 0.476, 22.924], [5.605, 2.226, 21.814], [6.205, 6.092, 15.929], [1.239, 9.499, 17.891], [9.326, 0.403, 19.275], [9.441, 3.978, 21.329], [10.261, 2.215, 19.679], [9.44, 0.477, 21.332], [4.24, 2.23, 23.291], [5.309, 9.254, 19.726], [4.19, 0.48, 21.337], [0.357, 5.726, 21.814], [0.228, 5.647, 19.64], [1.021, 6.034, 15.848], [7.618, 1.108, 18.598], [9.438, 7.478, 21.33], [1.47, 7.478, 21.534], [3.211, 6.936, 17.297], [9.488, 2.229, 23.289], [7.048, 9.227, 23.338], [7.047, 5.722, 23.344], [6.819, 5.651, 17.929], [5.604, 9.226, 21.816], [8.374, 7.326, 17.298], [5.109, 2.33, 19.548], [1.797, 2.227, 23.35], [9.355, 7.464, 19.211], [6.312, 2.243, 17.674], [8.834, 6.002, 14.609], [1.798, 9.227, 23.349], [0.26, 9.288, 19.715], [2.942, 7.477, 22.926], [6.719, 0.476, 21.523], [4.19, 3.984, 21.339], [1.47, 0.477, 21.536], [2.904, 9.068, 18.974], [0.357, 2.226, 21.818], [2.778, 3.863, 17.789], [6.758, 6.246, 14.096], [2.9, 5.793, 19.524], [9.489, 9.223, 23.289], [8.193, 7.473, 22.916], [9.497, 4.014, 19.097], [7.046, 2.224, 23.338], [1.85, 2.426, 16.636], [4.089, 7.486, 19.221], [0.356, 9.226, 21.818], [1.574, 5.654, 17.971], [6.72, 3.976, 21.524], [9.677, 8.826, 14.255], [7.874, 3.764, 17.88], [10.034, 10.461, 17.511], [6.716, 7.474, 21.531], [2.942, 3.976, 22.925], [9.488, 5.724, 23.286], [8.193, 3.974, 22.914], [5.488, 5.699, 19.638], [6.059, 9.298, 15.715], [4.239, 5.727, 23.301], [5.178, 0.575, 17.629], [1.796, 5.727, 23.345], [4.172, 4.163, 19.21], [5.65, 7.5, 17.897], [8.224, 5.782, 19.365], [4.241, 9.229, 23.295], [5.602, 5.724, 21.822], [1.092, 8.832, 15.97], [7.984, 8.521, 9.887], [4.879, 7.468, 14.087], [6.733, 9.451, 17.978], [0.904, 2.521, 13.158], [3.968, 0.354, 19.191], [9.516, 3.478, 13.646], [2.967, 10.097, 14.394], [0.303, 4.02, 17.589], [7.581, 10.421, 13.75], [0.579, 5.496, 13.283], [2.183, 0.877, 17.938], [6.887, 4.3, 13.608], [6.822, 4.78, 11.569], [4.688, 7.527, 16.103], [7.678, 2.345, 13.609], [3.501, 1.939, 15.64], [5.231, 5.692, 12.465], [9.946, 7.4, 15.966], [0.791, 1.282, 15.245]]}, "run_times": ["melt and quench of 2 cells with the learned potential PET-MAD, 64 runs (164 atoms): 2,049 to 6,253 s each on 4 vCPUs (AMD EPYC, Intel Xeon).", "r²SCAN relaxation in VASP, 128 runs (164 atoms): 1,185 to 4,456 s each on 16 vCPUs (AMD EPYC, Intel Xeon).", "HSE06 single point in VASP, 4 runs (164 atoms): 1,251 to 1,996 s each on 16 vCPUs (AMD EPYC, Intel Xeon)."]}